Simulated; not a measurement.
{"formula": "Na4Ag3Br8", "space_group": "C2/m", "property": "orbital make-up of the electronic states", "method": {"name": "r²SCAN+rVV10, with Löwdin's projections of the states", "program": "our DFT code", "known_error": "In our tests on 61 crystals, our DFT code and VASP agreed within 0.05 eV on a centre and 1 point on a share nine times in ten, but another choice of orbitals often changes a share by 10 to 60% of itself, and typically moves a centre by 0.1 eV, or by 0.3 for an early metal's d and 0.7 for a metal's p."}, "notes": ["Our DFT code projects the states on free atoms' orbitals, made orthogonal by Löwdin's method, and our own script averages over energy, so counts and shares are approximate.", "A shell's centre is the mean energy of the middle 80% of its filled states, over all its element's atoms, and its marks are the means around their 10% and 90% points. Its count includes its share of the bonds, so a formally empty shell has one too.", "Energies are from the Fermi level, and states are counted down to −12 eV, or −17 for Br 4p. A shell may have gaps between its marks, so its centre is a mean and needn't be a level. Weight in a distant band can pull a mark far out, and the centre too.", "Densities of states are of both spins, and are converged to about 5%, except beside narrow peaks and in dips. Those at the Fermi level are averaged over about 0.1 eV, so beside a steep edge they take in its tail.", "The rest of the states lies in shells that aren't named, such as most elements' outer s, or in no orbital, as between the atoms. Most metals' empty p shells aren't projected on, so their neighbours' counts and shares take in part of that weight.", "These states are calculated without spin–orbit coupling, which would split Br 4p.", "The remaining notes are on the crystal's structure and ground state.", "Without a U, r²SCAN+rVV10 can turn an insulating oxide or halide with moments into a metal.", "r²SCAN+rVV10 can give a metal moments that are too large, or that the real one lacks, and can choose the wrong order."], "caution": "The crystal's structure or ground state is in some doubt; see the notes after the results.", "structure": {"cell": {"a": 11.24, "b": 11.495, "c": 8.053, "beta": 133.76}, "sites": [["Na", "2a", 0, 0, 0], ["Na", "2d", 0, 0.5, 0.5], ["Na", "4e", 0.25, 0.25, 0], ["Ag", "2b", 0, 0.5, 0], ["Ag", "4f", 0.25, 0.25, 0.5], ["Br", "4g", 0, 0.2481, 0], ["Br", "4h", 0, 0.2473, 0.5], ["Br", "4i", 0.2463, 0, 0.5052], ["Br", "4i", 0.2612, 0, 0.0046]], "relaxed_in": "r²SCAN+rVV10", "starting_structure": "a calculated one from the Alexandria database"}, "values": {"filled_shells": {"Ag 4d": {"electrons_per_atom": 9.8, "centre_eV": -2.7, "lower_mark_eV": -3.8, "upper_mark_eV": -1.1}, "Br 4p": {"electrons_per_atom": 5.6, "centre_eV": -2.12, "lower_mark_eV": -3.8, "upper_mark_eV": -0.8}}, "states_at_the_fermi_level_per_eV_per_atom": 0.43, "mean_states_per_eV_per_atom_in_ranges_from_the_fermi_level": {"−1.5 to 0 eV": 0.84, "−0.3 to 0 eV": 0.52, "0 to 0.3 eV": 0.21, "0 to 1.5 eV": 0.045}, "shares_at_the_fermi_level_percent": {"Br 4p": 64, "Ag 4d": 34, "the rest": 2}, "states_at_the_fermi_level_per_eV_per_atom_of_its_element": {"Ag 4d": 0.74, "Br 4p": 0.52}}, "ground_state": {"method": "r²SCAN+rVV10", "program": "our DFT code", "energy_above_hull_meV_per_atom": 31, "magnetic_order": "ferromagnetic", "kind_of_order_is_decided_in_this_method": false}, "notes_on_the_results": {"notes": ["Within 1.5 eV of the Fermi level the density of states, per eV and atom and averaged over about 0.1 eV, is highest (1.49) at −1.10 eV. Within 1.5 eV of the Fermi level it is lowest (0.000) at +1.30 eV.", "The remaining notes are on the crystal's structure and ground state.", "The magnetic order is undecided, since the lowest states are too close to rank with confidence."]}, "run_times": {"this_property": ["Our DFT code, r²SCAN+rVV10 single point with density of states (15 atoms, 6×6×6 k-mesh, 1,200-point k-mesh for the density of states, spin-polarised): 4.2 min on 16 vCPUs (Intel Xeon)."]}}